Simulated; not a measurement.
{"formula": "BaSrBr2F2", "space_group": "P4mm", "property": "band gap", "method": {"name": "HSE06, without phonons or spin–orbit coupling, but for the values that name the coupling", "program": "dft"}, "notes": ["The change that spin–orbit coupling makes to the gap is from HSE06 made self-consistent with it."], "values": {"band_gap_eV": 6.09, "gap_type": "direct", "valence_top_at": "Γ", "conduction_bottom_at": "Γ", "least_direct_gap_eV": 6.09, "band_gap_with_spin_orbit_eV": 5.9, "least_direct_gap_with_spin_orbit_eV": 5.9}, "structure": {"cell": {"a": 4.376, "c": 7.432}, "sites": [["Ba", "1a", 0, 0, 0], ["Sr", "1b", 0.5, 0.5, 0.3752], ["Br", "1a", 0, 0, 0.5352], ["Br", "1b", 0.5, 0.5, 0.8321], ["F", "2c", 0.5, 0, 0.2012]], "relaxed_in": "r²SCAN", "starting_structure": "a calculated one from the Open Quantum Materials Database"}, "ground_state": {"method": "r²SCAN", "program": "dft", "energy_above_hull_meV_per_atom": 14, "band_gap_eV": 5.42, "magnetic_order": "none"}, "notes_on_the_results": {"on_the_method": {"known_error": "In our tests on 19 halides to which it gave over 6 eV, HSE06 was 2 eV narrower than the measured gap on average."}}, "run_times": {"this_property": ["HSE06 single point with band energies (6 atoms, 75 k-points, bands at 5 k-points): 8 s on 16 vCPUs (Intel Xeon).", "r²SCAN+SOC single point with band energies (6 atoms, 75 k-points, with a search for the band edges over many further k-points): 6 s on 16 vCPUs (Intel Xeon).", "HSE06+SOC single point (6 atoms, 75 k-points): 44 s on 16 vCPUs (Intel Xeon).", "Together these used 15 vCPU-minutes."]}}